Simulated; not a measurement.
{"formula": "NaMo2O2Cl6", "space_group": "C2/m", "property": "plasma frequency and Fermi velocity", "method": {"name": "r²SCAN+U+rVV10 (U = 2.7 eV on Mo)", "program": "The DFT code and BoltzTraP2 26.3.1", "known_error": "In our tests on 28 metals, its plasma frequencies missed the measured ones by 13% in the median and were mostly too high, most of all in the magnets Fe and FeSn, at 1.7 and 2.6 times the measured."}, "notes": ["BoltzTraP2 interpolated the bands from 313 irreducible k-points. The sums over the Fermi surface are at 300 K, without spin–orbit coupling. The plasma frequency is Drude's, unscreened. All electrons are taken to have one mean free path λ, which isn't calculated. Correlations that make electrons heavier are left out.", "These figures depend on the U, and this method can leave a real Mott insulator metallic.", "These are the figures of the magnetic order that is given, and can change much with that order.", "The remaining notes are on the crystal's structure and ground state.", "The crystal's structure is within 0.1 Å of space group Immm.", "r²SCAN+U+rVV10 can choose the wrong magnetic order, or give one to a crystal that really has none."], "caution": "Some of these results are doubtful; see the notes after them.", "structure": {"cell": {"a": 15.716, "b": 3.751, "c": 10.499, "beta": 131.41}, "sites": [["Na", "2a", 0, 0, 0], ["Mo", "4i", 0.4988, 0, 0.6748], ["O", "4i", 0.0008, 0, 0.3297], ["Cl", "4i", 0.3578, 0, 0.6943], ["Cl", "4i", 0.358, 0, 0.3575], ["Cl", "4i", 0.3626, 0, 0.0245]], "relaxed_in": "r²SCAN+U+rVV10 (U = 2.7 eV on Mo)", "starting_structure": "a calculated one, made by putting other elements into a structure from the Materials Project or the Crystallography Open Database and relaxing it with the learned potential PET-OMat"}, "values": {"plasma_frequency_eV": 1.89, "rms_fermi_velocity_1e5_m_per_s": 3.5, "resistivity_times_mean_free_path_1e-16_ohm_m2": 60.6, "lowest_plasma_frequency_eV": 0.02, "highest_plasma_frequency_eV": 3.26, "resistivity_times_mean_free_path_along_best_axis_1e-16_ohm_m2": 21.1, "resistivity_times_mean_free_path_along_worst_axis_1e-16_ohm_m2": null}, "ground_state": {"method": "r²SCAN+U+rVV10", "program": "dft", "energy_above_hull_meV_per_atom": 24, "magnetic_order": "antiferromagnetic"}, "notes_on_the_results": {"notes": ["The plasma frequency is 3.26 eV along b, 0.33 along a and 0.02 normal to the ab plane, with a root mean square of 1.89. On their own k-mesh, these sums have 0.24 states per eV and atom at the Fermi level.", "The resistivity times λ is 21.1 × 10⁻¹⁶ Ω m² along b, 483 along a and over 100000 normal to the ab plane, with a harmonic mean of 60.6. A product of over 999 isn't given as a value, since it is only rough, and the k-mesh's noise can make it far too low.", "A plasma frequency under 0.2 eV may be mostly the k-mesh's noise.", "Its free electrons move almost only along one direction. Such a metal often opens a gap by a Peierls distortion, which needs a larger cell or less symmetry than the relaxation allows.", "The remaining notes are on the crystal's structure and ground state.", "The ground state's Fermi level lies about 0.6 eV above a gap of about 0.4 eV, with 2 electrons between them for every 22 atoms.", "A U works against bonds between atoms of Mo or W, and favours moments in their place. In this crystal, atoms of Mo or W have moments, and their polyhedra share edges or faces. Not all such neighbours really bond. But if these do, their moments, their couplings and the gap may be false, and a form with shorter bonds may be more stable. An oxide may also seem much more stable than it is: of 36 with such moments, the U lowered the energy above the hull in 28, and by over 100 meV per atom in 11.", "The crystal comes out as a metal with its U, which suits insulators: a U favours moments, and an order of charges or orbitals that would open a gap can be missed."]}, "run_times": {"this_property": ["r²SCAN+U+rVV10 single point with band energies, 5 runs (22 atoms, 225 k-points, spin-polarised): from 65 s (bands at 56 k-points) to 2.8 min (bands at 320 k-points) on 16 vCPUs (Intel Xeon), summing to 10 min.", "BoltzTraP2, band interpolation and Boltzmann transport, 3 runs (22 atoms, 8 bands): from 2 s (56 irreducible k-points) to 4 s (313 irreducible k-points) on 4 vCPUs (AMD EPYC), summing to 8 s.", "Together these used 2.7 vCPU-hours."]}}